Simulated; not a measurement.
{"formula": "NaAuP", "space_group": "C2/m", "property": "relaxed structure and formation energy", "method": {"name": "r²SCAN", "program": "dft", "known_error": "On compounds other than oxides and halides in our tests, it missed measured formation enthalpies by 0.06 eV per atom and volumes by 1.6% on average. Its competing phases and elements may have used any of our builds. Put on one zero, their energies agreed within 0.13 meV per atom in nine of ten, but about one magnetic run in fifty ended in another state."}, "notes": ["A learned potential took the relaxation's first steps, and DFT finished it. No distortion of lower symmetry was looked for, except any that an order of spins or orbitals brings, so the crystal may be unstable against one.", "The values with spin–orbit coupling rest on a further run, with no atom moved. All the others leave it out.", "The hull is built from a list of measured and predicted phases of these elements, in the same method. Most of those were relaxed by a learned potential and then loosely by DFT, which in a few left the potential's cell as it was.", "In our tests the cohesive energies of 22 transition metals missed by 0.4 eV per atom on average, and a compound carries its elements' errors in proportion.", "The states at the Fermi level are averaged over about 0.1 eV.", "The formation energy is relative to bcc Na, fcc Au and black P (measured enthalpies usually start from red P or else from white P, which lies higher).", "Our list of phases has no other structure of this formula, so none was compared."], "values": {"formation_energy_eV_per_atom": -0.42, "energy_above_hull_meV_per_atom": 38, "cohesive_energy_eV_per_atom": 3.05, "band_gap_eV": 0.0, "states_at_fermi_level_per_eV_per_atom": 0.05, "unenhanced_sommerfeld_coefficient_mJ_per_K2_per_mol_of_atoms": 0.12, "density_g_per_cm3": 6.43, "volume_Å3_per_atom": 21.59, "magnetic_order": "none", "formation_energy_with_spin_orbit_eV_per_atom": -0.421, "band_gap_with_spin_orbit_eV": 0.0, "states_at_fermi_level_with_spin_orbit_per_eV_per_atom": 0.05, "dimensions_of_bonding": 3, "is_polar": false, "nearest_neighbours_Å": {"P–P": 2.25, "Au–P": 2.39, "Na–P": 2.85}, "neighbours": {"Na": "3 P (1 at 2.85 and 2 at 3.04 Å) [NaP₃, with angles of 108 and 141°; 1 more P at 3.55 Å]", "Au": "2 P at 2.39 Å (180° apart) and 2 Au at 2.86 Å", "P": "1 P at 2.25 Å, 2 Au at 2.39 Å and 3 Na (1 at 2.85 and 2 at 3.04 Å)"}, "shortest_distances_of_other_pairs_Å": {"Na–Au": 3.13, "Na–Na": 3.46}, "lowest_mixture_of_other_formulas": [{"formula": "Na2AuP", "space_group": "Cmcm", "share_of_atoms": 0.444, "formation_energy_eV_per_atom": -0.573, "structure_is_by_analogy": true}, {"formula": "NaAu2P3", "space_group": "C2/c", "share_of_atoms": 0.333, "formation_energy_eV_per_atom": -0.35, "structure_is_from": "our own calculations"}, {"formula": "NaAu2P", "space_group": "I4_1/amd", "share_of_atoms": 0.222, "formation_energy_eV_per_atom": -0.388, "structure_is_from": "our own calculations"}], "energy_above_that_mixture_meV_per_atom": 38}, "structure": {"cell": {"a": 9.089, "b": 5.723, "c": 6.083, "beta": 125.04}, "sites": [["Na", "4i", 0.1225, 0, 0.358], ["Au", "4e", 0.25, 0.25, 0], ["P", "4i", 0.4942, 0, 0.3101]], "relaxed_in": "r²SCAN", "before_relaxation": {"source": "a calculated one from the Open Quantum Materials Database", "space_group": "C2/m", "cell": {"a": 9.251, "b": 5.81, "c": 6.144, "beta": 126.09}, "sites": [["Na", "4i", 0.1226, 0, 0.3633], ["Au", "4e", 0.25, 0.25, 0], ["P", "4i", 0.4949, 0, 0.3119]]}}, "notes_on_the_results": {"notes": ["Through its 3 P, Na shares edges with 2 Na, and corners with 2 Na (Na–P–Na 141°). That count leaves out Au.", "The relaxed crystal is itself among the listed phases, one from OQMD.", "No lower state came from starting with parallel spins.", "It has no gap, as the valence and conduction bands overlap, by at least 0.47 eV.", "With spin–orbit coupling it has no gap, as the valence and conduction bands overlap by at least 0.49 eV. Without it there is none, as they overlap by at least 0.47 eV. The two overlaps come from different k-points, so a change in them needn't all be the coupling's."]}, "run_times": {"relaxation_and_ground_state": ["The learned potential PET-MAD, first guess at the structure, which DFT may not use (6 atoms): 10 s on 4 vCPUs (Intel Xeon).", "r²SCAN single point, 5 runs (6 atoms): from 10 s (72 k-points, spin-polarised) to 21 s (648 k-points) on 4 vCPUs (Intel Xeon), summing to 82 s.", "r²SCAN relaxation (6 atoms, 294 k-points, 7 steps): 12 s on 16 vCPUs (Intel Xeon).", "r²SCAN single point with band energies, 2 runs (6 atoms, 336 k-points): 11 s (bands at 453 k-points) and 25 s (bands at 1,656 k-points) on 16 vCPUs (Intel Xeon).", "r²SCAN single point with band energies, 2 runs (6 atoms, 336 k-points): 12 s (bands at 16 k-points) and 12 s (bands at 15 k-points) on 4 vCPUs (Intel Xeon).", "r²SCAN single point with density of states (6 atoms, 144 k-points, 1,152-point k-mesh for the density of states): 8 s on 16 vCPUs (Intel Xeon).", "r²SCAN+SOC single point with density of states (6 atoms, 144 k-points, 1,152-point k-mesh for the density of states): 27 s on 16 vCPUs (Intel Xeon).", "r²SCAN+SOC single point with band energies (6 atoms, 144 k-points, bands at 13 k-points): 13 s on 16 vCPUs (Intel Xeon).", "Together these used 33 vCPU-minutes."]}}